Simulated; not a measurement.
{"series": "Ions by the loss of H from ZrHFₙ, in the gas", "what_changes": "the number of F ligands, n", "about": "These values are gathered from the members' own records, and the series may have further members that aren't given here. A pair of members is compared in the methods that have both. The methods disagree on it if two put it in opposite orders, each by more than any stated margin, and it's otherwise too close to tell if one is within that margin. Signs are counted likewise. A percentage is null where the mean size is within the margin. Agreement between methods doesn't show that they're right.", "quantities": [{"quantity": "the threshold at 0 K of dissociative attachment, with the electron on what is lost, in eV", "methods_and_checks": ["A threshold is the least energy that an electron has to bring for the parts at rest, with no barrier or resonance calculated, and a negative one means that the step gives out energy. Single points in PySCF, in a triple-zeta basis with diffuse functions (quadruple zeta for CCSD(T)), on ωB97X-D3(BJ) structures, with a shared spin–orbit shift and, unless the value is vertical, zero-point energy. A member may never have been made. Each ion has the lowest form that any start reached. Other isomers weren't searched for, and may lie lower. Thresholds of attachment aren't checked against measurements."], "members": [{"member": "e⁻ + ZrH → Zr + H⁻", "note": "The doublet of ZrH lies too close to its quartet to be sure of its spin. One determinant may give only part of the spin–orbit lowering of the free Zr, so thresholds that produce it may be too high.", "ωB97M-V": 1.74, "PBE0-D3(BJ)": 2.23, "r²SCAN-D4": 2.21, "B2GP-PLYP-D3(BJ)": 1.88, "CCSD(T)": 1.63}, {"member": "e⁻ + ZrHF → ZrF + H⁻", "note": "The methods disagree on the spin of ZrF: the quartet is lower in PBE0-D3(BJ) and r²SCAN-D4, by up to 0.18 eV. The relaxed ZrF is taken as the doublet in every method. In the reference determinant of B2GP-PLYP-D3(BJ), ZrF is a mixture of spins (⟨S²⟩ is 0.92, against 0.75 for a pure doublet), which makes B2GP-PLYP-D3(BJ) less sure.", "ωB97M-V": 2.18, "PBE0-D3(BJ)": 2.55, "r²SCAN-D4": 2.4, "B2GP-PLYP-D3(BJ)": 2.39, "CCSD(T)": 2.07}, {"member": "e⁻ + ZrHF2 → ZrF2 + H⁻", "note": "The singlet of ZrF2 lies too close to its triplet to be sure of its spin.", "ωB97M-V": 2.5, "PBE0-D3(BJ)": 2.5, "r²SCAN-D4": 2.44, "B2GP-PLYP-D3(BJ)": 2.66, "CCSD(T)": 2.53}, {"member": "e⁻ + ZrHF3 → ZrF3 + H⁻", "ωB97M-V": 2.39, "PBE0-D3(BJ)": 2.42, "r²SCAN-D4": 2.36, "B2GP-PLYP-D3(BJ)": 2.55, "CCSD(T)": 2.43}], "agreement": {"margin": 0.05, "all methods": {"on_each_member's_sign": {"agree": 4, "disagree": 0}, "on_each_pair's_order": {"agree": 4, "disagree": 1, "too_close_to_tell": 1}}, "PBE0-D3(BJ) against ωB97M-V": {"on_each_member's_sign": {"agree": 4, "disagree": 0}, "on_each_pair's_order": {"agree": 4, "disagree": 1, "too_close_to_tell": 1}, "mean_difference": 0.222, "mean_absolute_difference_as_percent_of_the_mean_size": 10.1, "mean_absolute_difference_in_changes_between_members_as_percent_of_their_mean_size": 72.7}, "r²SCAN-D4 against ωB97M-V": {"on_each_member's_sign": {"agree": 4, "disagree": 0}, "on_each_pair's_order": {"agree": 4, "disagree": 0, "too_close_to_tell": 2}, "mean_difference": 0.15, "mean_absolute_difference_as_percent_of_the_mean_size": 8.9, "mean_absolute_difference_in_changes_between_members_as_percent_of_their_mean_size": 73.9}, "B2GP-PLYP-D3(BJ) against ωB97M-V": {"on_each_member's_sign": {"agree": 4, "disagree": 0}, "on_each_pair's_order": {"agree": 6, "disagree": 0}, "mean_difference": 0.167, "mean_absolute_difference_as_percent_of_the_mean_size": 7.6, "mean_absolute_difference_in_changes_between_members_as_percent_of_their_mean_size": 8.4}, "CCSD(T) against ωB97M-V": {"on_each_member's_sign": {"agree": 4, "disagree": 0}, "on_each_pair's_order": {"agree": 6, "disagree": 0}, "mean_difference": -0.0375, "mean_absolute_difference_as_percent_of_the_mean_size": 3.3, "mean_absolute_difference_in_changes_between_members_as_percent_of_their_mean_size": 23.7}}}, {"quantity": "the threshold at 0 K of dissociative ionisation, in eV", "methods_and_checks": ["A threshold is the least energy that an electron has to bring for the parts at rest, with no barrier or resonance calculated, and a negative one means that the step gives out energy. Single points in PySCF, in a triple-zeta basis with diffuse functions (quadruple zeta for CCSD(T)), on ωB97X-D3(BJ) structures, with a shared spin–orbit shift and, unless the value is vertical, zero-point energy. A member may never have been made. Each ion has the lowest form that any start reached. Other isomers weren't searched for, and may lie lower. The check that follows covers only the members that are marked as within it. On 16 measured thresholds of dissociative ionisation (of halomethanes, three hydrides and three carbonyls), ωB97M-V is off by a mean of 0.25 eV (2.1%), which passes the limit of 3% that was set beforehand, as do its trends."], "members": [{"member": "e⁻ + ZrH → Zr⁺ + H + 2 e⁻", "note": "The doublet of ZrH lies too close to its quartet to be sure of its spin. One determinant may give only part of the spin–orbit lowering of the free Zr⁺, so thresholds that produce it may be too high.", "ωB97M-V": 9.06, "PBE0-D3(BJ)": 9.13, "r²SCAN-D4": 9.25, "B2GP-PLYP-D3(BJ)": 8.9, "CCSD(T)": 8.98}, {"member": "e⁻ + ZrHF → ZrF⁺ + H + 2 e⁻", "ωB97M-V": 9.71, "PBE0-D3(BJ)": 9.68, "r²SCAN-D4": 9.73, "B2GP-PLYP-D3(BJ)": 9.6, "CCSD(T)": 9.69}, {"member": "e⁻ + ZrHF3 → ZrF3⁺ + H + 2 e⁻", "ωB97M-V": 11.04, "PBE0-D3(BJ)": 10.92, "r²SCAN-D4": 10.9, "B2GP-PLYP-D3(BJ)": 11.0, "CCSD(T)": 11.09}], "agreement": {"margin": 0.05, "all methods": {"on_each_member's_sign": {"agree": 3, "disagree": 0}, "on_each_pair's_order": {"agree": 3, "disagree": 0}}, "PBE0-D3(BJ) against ωB97M-V": {"on_each_member's_sign": {"agree": 3, "disagree": 0}, "on_each_pair's_order": {"agree": 3, "disagree": 0}, "mean_difference": -0.0267, "mean_absolute_difference_as_percent_of_the_mean_size": 0.7, "mean_absolute_difference_in_changes_between_members_as_percent_of_their_mean_size": 9.6}, "r²SCAN-D4 against ωB97M-V": {"on_each_member's_sign": {"agree": 3, "disagree": 0}, "on_each_pair's_order": {"agree": 3, "disagree": 0}, "mean_difference": 0.0233, "mean_absolute_difference_as_percent_of_the_mean_size": 1.2, "mean_absolute_difference_in_changes_between_members_as_percent_of_their_mean_size": 16.7}, "B2GP-PLYP-D3(BJ) against ωB97M-V": {"on_each_member's_sign": {"agree": 3, "disagree": 0}, "on_each_pair's_order": {"agree": 3, "disagree": 0}, "mean_difference": -0.103, "mean_absolute_difference_as_percent_of_the_mean_size": 1.0, "mean_absolute_difference_in_changes_between_members_as_percent_of_their_mean_size": 6.1}, "CCSD(T) against ωB97M-V": {"on_each_member's_sign": {"agree": 3, "disagree": 0}, "on_each_pair's_order": {"agree": 3, "disagree": 0}, "mean_difference": -0.0167, "mean_absolute_difference_as_percent_of_the_mean_size": 0.5, "mean_absolute_difference_in_changes_between_members_as_percent_of_their_mean_size": 6.6}}}, {"quantity": "the threshold at 0 K of dissociative attachment, with the electron on what remains, in eV", "methods_and_checks": ["A threshold is the least energy that an electron has to bring for the parts at rest, with no barrier or resonance calculated, and a negative one means that the step gives out energy. Single points in PySCF, in a triple-zeta basis with diffuse functions (quadruple zeta for CCSD(T)), on ωB97X-D3(BJ) structures, with a shared spin–orbit shift and, unless the value is vertical, zero-point energy. A member may never have been made. Each ion has the lowest form that any start reached. Other isomers weren't searched for, and may lie lower. Thresholds of attachment aren't checked against measurements."], "members": [{"member": "e⁻ + ZrH → Zr⁻ + H", "note": "The doublet of ZrH lies too close to its quartet to be sure of its spin. One determinant may give only part of the spin–orbit lowering of the free Zr⁻, so thresholds that produce it may be too high.", "ωB97M-V": 2.21, "PBE0-D3(BJ)": 2.21, "r²SCAN-D4": 2.22, "B2GP-PLYP-D3(BJ)": 2.19, "CCSD(T)": 2.04}, {"member": "e⁻ + ZrHF → ZrF⁻ + H", "note": "In the reference determinant of B2GP-PLYP-D3(BJ), ZrF⁻ is a mixture of spins (⟨S²⟩ is 2.21, against 2.00 for a pure triplet), which makes B2GP-PLYP-D3(BJ) less sure.", "ωB97M-V": 2.16, "PBE0-D3(BJ)": 2.14, "r²SCAN-D4": 2.23, "B2GP-PLYP-D3(BJ)": 2.19, "CCSD(T)": 2.01}, {"member": "e⁻ + ZrHF3 → ZrF3⁻ + H", "ωB97M-V": 2.15, "PBE0-D3(BJ)": 2.11, "r²SCAN-D4": 2.22, "B2GP-PLYP-D3(BJ)": 2.04, "CCSD(T)": 2.03}], "agreement": {"margin": 0.05, "all methods": {"on_each_member's_sign": {"agree": 3, "disagree": 0}, "on_each_pair's_order": {"agree": 0, "disagree": 0, "too_close_to_tell": 3}}, "PBE0-D3(BJ) against ωB97M-V": {"on_each_member's_sign": {"agree": 3, "disagree": 0}, "on_each_pair's_order": {"agree": 1, "disagree": 0, "too_close_to_tell": 2}, "mean_difference": -0.02, "mean_absolute_difference_as_percent_of_the_mean_size": 0.9, "mean_absolute_difference_in_changes_between_members_as_percent_of_their_mean_size": null}, "r²SCAN-D4 against ωB97M-V": {"on_each_member's_sign": {"agree": 3, "disagree": 0}, "on_each_pair's_order": {"agree": 0, "disagree": 0, "too_close_to_tell": 3}, "mean_difference": 0.05, "mean_absolute_difference_as_percent_of_the_mean_size": 2.3, "mean_absolute_difference_in_changes_between_members_as_percent_of_their_mean_size": null}, "B2GP-PLYP-D3(BJ) against ωB97M-V": {"on_each_member's_sign": {"agree": 3, "disagree": 0}, "on_each_pair's_order": {"agree": 1, "disagree": 0, "too_close_to_tell": 2}, "mean_difference": -0.0333, "mean_absolute_difference_as_percent_of_the_mean_size": 2.5, "mean_absolute_difference_in_changes_between_members_as_percent_of_their_mean_size": null}, "CCSD(T) against ωB97M-V": {"on_each_member's_sign": {"agree": 3, "disagree": 0}, "on_each_pair's_order": {"agree": 0, "disagree": 0, "too_close_to_tell": 3}, "mean_difference": -0.147, "mean_absolute_difference_as_percent_of_the_mean_size": 6.7, "mean_absolute_difference_in_changes_between_members_as_percent_of_their_mean_size": null}}}]}